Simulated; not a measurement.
{"formula": "CsTiBr3", "space_group": "C2/m", "property": "surface energy and band edges", "of": {"face": "(2 0 -1)", "termination": "half a plane of Ti, with 2 Br at 0.42 Å beneath it as cut"}, "method": {"name": "r²SCAN+U+rVV10 (U = 1.4 eV on Ti) on a slab", "program": "dft"}, "notes": ["The cut leaves half of one plane on each side, and a face that ends in a whole plane can have very different values.", "The cut breaks 14.4 Cs–Br (3.80 to 3.96 Å) and 4.3 Ti–Br (2.71 Å) bonds per nm², for the two new faces together.", "In the slab, the orbitals that have a U started from the crystal's own filling. The free atoms were slightly shaken. The outer ions' other fillings weren't searched, and one may lie lower.", "The slab is bare and stoichiometric. A learned potential (PET-OMat) chose its cut and starting positions, from which r²SCAN+U+rVV10 relaxed it, with its middle held.", "The remaining notes are on the crystal's structure and ground state.", "The crystal's structure is within 0.1 Å of space group P6_3/mmc.", "In our tests on five chlorides and bromides, the gap in r²SCAN with a U was up to 1.5 eV too narrow.", "r²SCAN+U+rVV10 can choose the wrong magnetic order, or give one to a crystal that really has none.", "With a U, an order of the d orbitals can distort a crystal far more than it really does."], "caution": "Some of these results are doubtful; see the notes after them.", "values": {"surface_energy_J_per_m2": null, "ionisation_energy_eV": null, "electron_affinity_eV": null}, "structure": {"cell": {"a": 13.143, "b": 7.563, "c": 6.491, "beta": 90.43}, "sites": [["Cs", "4i", 0.3331, 0, 0.2499], ["Ti", "2a", 0, 0, 0], ["Ti", "2c", 0, 0, 0.5], ["Br", "4i", 0.165, 0, 0.7528], ["Br", "8j", 0.0818, 0.2482, 0.2539]], "relaxed_in": "r²SCAN+U+rVV10 (U = 1.4 eV on Ti)", "starting_structure": "a measured one from the Crystallography Open Database", "slab": {"atoms": 60, "thickness_A": 13.9, "surface_cell": {"a": 9.95, "b": 14.61, "gamma": 106.7}}}, "ground_state": {"method": "r²SCAN+U+rVV10", "program": "dft", "energy_above_hull_meV_per_atom": 0, "magnetic_order": "antiferromagnetic", "kind_of_order_is_decided_in_this_method": false}, "notes_on_the_results": {"notes": ["Those differ slightly, which adds to the error of any difference between the runs, and can by itself fail a check.", "The slab, or the cell that it's set against, may not have kept the crystal's state of spins and orbitals, since the slab has under a quarter of that cell's gap. So its figures are unreliable, and none is given as a value.", "The remaining notes are on the crystal's structure and ground state.", "The crystal's relaxation began in space group P6_3/mmc with 10 atoms in the primitive cell, and didn't keep that symmetry.", "The magnetic order is undecided, since the lowest states are too close to rank with confidence.", "The gap depends on the order: in r²SCAN+U+rVV10 and on the same k-points, another state, with a net moment of 2.0 μB per formula unit, has a gap that is 0.12 eV narrower."], "on_the_method": {"known_error": "None applies, since it gives no value."}}, "run_times": {"this_property": ["The learned potential PET-OMat, first guess at the structure, which DFT may not use (20 atoms): 10 s on 4 vCPUs (AMD EPYC).", "The learned potential PET-OMat, screening and relaxations of candidate slabs, 4 runs (at most 96 atoms): from 56 s (1 face) to 3.9 min (12 faces) on 16 vCPUs, summing to 7.2 min.", "r²SCAN+U+rVV10 relaxation in a fixed cell, with its SCF unconverged (60 atoms, 3 k-points, spin-polarised, cell with vacuum, 2 steps): 83 min on 16 vCPUs (AMD EPYC).", "r²SCAN+U+rVV10 relaxation in a fixed cell (60 atoms, 3 k-points, spin-polarised, cell with vacuum, 7 steps): 2.1 h on 32 vCPUs (AMD EPYC).", "r²SCAN+U+rVV10 single point, 14 runs (spin-polarised): from 12 s (20 atoms, 28 k-points) to 12 min (100 atoms, 6 k-points, cell with vacuum) on 16 vCPUs (AMD EPYC), summing to 36 min.", "r²SCAN+U+rVV10 single point (60 atoms, 10 k-points, spin-polarised, cell with vacuum): 7.3 min on 32 vCPUs (AMD EPYC).", "r²SCAN+U+rVV10 relaxation in a fixed cell, 8 runs (spin-polarised): from 50 s (20 atoms, 28 k-points, 4 steps) to 20 min (60 atoms, 4 k-points, cell with vacuum, 13 steps) on 16 vCPUs (AMD EPYC), summing to 61 min.", "r²SCAN+U+rVV10 relaxation in a fixed cell (100 atoms, 3 k-points, spin-polarised, cell with vacuum, 5 steps): 4.0 min on 32 vCPUs (AMD EPYC).", "r²SCAN+U+rVV10 single point with band energies, 3 runs (spin-polarised): from 12 s (20 atoms, 16 k-points, bands at 1 k-point) to 12 min (100 atoms, 6 k-points, bands at 14 k-points, cell with vacuum) on 16 vCPUs (AMD EPYC), summing to 23 min.", "HSE06 single point with band energies, 2 runs (20 atoms, 16 k-points, bands at 6 k-points, spin-polarised): 64 to 75 s each on 32 vCPUs (AMD EPYC).", "PBEsol+U single point, 2 runs (20 atoms, 4 k-points, spin-polarised): 12 to 22 s each on 4 vCPUs (AMD EPYC).", "PBEsol+U search for the lowest filling of the orbitals (20 atoms, 4 k-points, spin-polarised, light settings): 56 s on 4 vCPUs (AMD EPYC).", "HSE06 single point, with its SCF unconverged, 4 runs (60 atoms, 2 k-points, spin-polarised, cell with vacuum): 11 to 19 min each on 32 vCPUs (AMD EPYC), summing to 60 min.", "r²SCAN+U+rVV10 single point, with its SCF unconverged (100 atoms, 6 k-points, spin-polarised, cell with vacuum): 47 min on 32 vCPUs (AMD EPYC).", "r²SCAN+U+rVV10 single point (100 atoms, 6 k-points, spin-polarised, cell with vacuum): 3.9 h on 32 vCPUs (Intel Xeon).", "Together these used 313 vCPU-hours.", "These runs were for 6 cuts of its faces together."]}}